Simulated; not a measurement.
{"formula": "Pt8Al21", "space_group": "I4_1/a", "property": "core-level shift in X-ray photoemission", "of": {"line": "Al 2p", "reference": "aluminium, in space group 225"}, "method": {"name": "r²SCAN without spin–orbit coupling, with a core electron lifted to the Fermi level on one atom in a supercell of 58 atoms, and the valence electrons relaxed (ΔSCF). Our own script subtracts the reference crystal's result", "program": "VASP 6.6.1", "known_error": "In our tests on 43 lines of metals it missed the measured shifts by 0.3 eV on average, and Pd's and Pt's in intermetallics were about 0.6 too high."}, "notes": ["The sites of Al are numbered as the structure lists them, and a value without a site is the mean over its atoms.", "A positive shift is a higher binding energy than the reference's. The initial-state part is from the level's depth in the ground state, and the screening part is positive where the hole is screened less well than in the reference. Satellites, vibrations and surfaces are left out.", "The level's depth is from the crystal's own cell, and the screening part from two runs of the supercell with the same settings, with the hole and without. There the hole's atom is a species of its own, and the others may have softer PAW files.", "The reference was calculated at its measured structure."], "values": {"binding_energy_from_the_fermi_level_eV": 73.1, "binding_energy_shift_eV": 0.4, "initial_state_part_eV": 0.17, "screening_part_eV": 0.23, "binding_energy_from_the_fermi_level_by_site_eV": {"Al1": 73.22, "Al2": 73.03, "Al3": 72.84, "Al4": 73.31, "Al5": 73.1, "Al6": 73.18}, "binding_energy_shift_by_site_eV": {"Al1": 0.52, "Al2": 0.33, "Al3": 0.14, "Al4": 0.61, "Al5": 0.4, "Al6": 0.48}, "initial_state_part_by_site_eV": {"Al1": 0.17, "Al2": 0.07, "Al3": -0.09, "Al4": 0.54, "Al5": 0.15, "Al6": 0.19}, "screening_part_by_site_eV": {"Al1": 0.35, "Al2": 0.26, "Al3": 0.23, "Al4": 0.07, "Al5": 0.25, "Al6": 0.29}, "counted_from": "the Fermi level", "reference_counted_from": "the Fermi level"}, "structure": {"origin_choice": 2, "cell": {"a": 12.962, "c": 10.687}, "sites": [["Pt", "16f", 0.093, 0.119, 0.9704], ["Pt", "16f", 0.0984, 0.4648, 0.6671], ["Al", "4a", 0, 0.25, 0.125], ["Al", "16f", 0.0095, 0.4682, 0.1458], ["Al", "16f", 0.0531, 0.1599, 0.7242], ["Al", "16f", 0.0683, 0.1579, 0.3536], ["Al", "16f", 0.0885, 0.498, 0.4271], ["Al", "16f", 0.2094, 0.0307, 0.1502]], "relaxed_in": "r²SCAN", "starting_structure": "a calculated one from the Materials Project"}, "ground_state": {"method": "r²SCAN", "program": "our DFT code", "energy_above_hull_meV_per_atom": 0, "magnetic_order": "none"}, "run_times": {"this_property": ["VASP, r²SCAN ground state with its core levels, 2 runs: 12 s (1 atom, 23×23×23 k-mesh) and 32 min (58 atoms, 96 k-points) on 16 vCPUs (AMD EPYC).", "VASP, r²SCAN ΔSCF core-level binding energy from a ground state and a core-hole run, 7 runs: from 77 s (27 atoms, 4×4×4 k-mesh) to 8.7 min (58 atoms, 3×3×3 k-mesh) on 16 vCPUs, summing to 45 min.", "Together these used 21 vCPU-hours.", "Its runs, timed or not, include those on its reference."]}}